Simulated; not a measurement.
{"formula": "Cd4TeSe3", "space_group": "R3m", "property": "point defect", "of": {"defect": "interstitial H"}, "method": {"name": "HSE06 supercell at one k-point, with the atoms held where r²SCAN+rVV10 left them after a search in PBEsol, and corrected for its size", "program": "VASP 6.6.1, with our DFT code for the band gap and the permittivities, and pydefect 0.10.1 for the correction", "known_error": "Hydrogen's levels were 0.09 eV from measured ones on average in eight semiconductors."}, "notes": ["Charges from +1 to −1 were calculated, in a supercell of 56 atoms whose images lie 11.6 Å apart. There, at one mean-value k-point, away from Γ, VASP relaxed twelve defect structures with PBEsol, and then, with r²SCAN+rVV10, the best at each charge that the defect held. A relaxation stops, often at its first step in the second functional, once it is predicted to gain under 4 meV more in the first or 8 meV in the second, and that gain is counted. One that runs out of steps may have up to 50 meV left. The size correction (after Kumagai and Oba) uses a static permittivity of 9.8 to 10.0 by axis, from our DFT code's perturbation theory with r²SCAN. That functional gives this crystal a direct gap of only 0.53 eV, so the permittivity is a rough one, from a coarse k-mesh that avoids the points of high symmetry.", "Only its likeliest places were calculated, so a lower one may have been missed. Only the nearest neighbours are listed, so longer bonds may be left out.", "A shallow level's depth isn't the hybrid's own, since the model takes its mass and permittivity from the study in r²SCAN.", "The remaining notes are on the crystal's structure and ground state.", "The ground state's two gaps alone don't show whether spin–orbit coupling has inverted the bands.", "With spin–orbit coupling a gap in r²SCAN+rVV10 is usually too narrow, unless the bands are inverted, so it needn't be nearer the real one than the gap without."], "caution": "Some of these results are doubtful; see the notes after them.", "structure": {"cell": {"a": 4.388, "c": 42.991}, "sites": [["Cd", "3a", 0, 0, 0], ["Cd", "3a", 0, 0, 0.2419], ["Cd", "3a", 0, 0, 0.4943], ["Cd", "3a", 0, 0, 0.747], ["Te", "3a", 0, 0, 0.3074], ["Se", "3a", 0, 0, 0.0612], ["Se", "3a", 0, 0, 0.5559], ["Se", "3a", 0, 0, 0.8085]], "relaxed_in": "r²SCAN+rVV10", "starting_structure": "a calculated one from the Alexandria database"}, "values": {"host_band_gap_eV": 0.92, "stable_charges": [1, 0], "transition_levels": [{"charges": "+1/0", "above_valence_band_eV": 0.9, "below_conduction_band_eV": 0.01, "kind": "shallow donor"}]}, "ground_state": {"method": "r²SCAN+rVV10", "program": "our DFT code", "energy_above_hull_meV_per_atom": 14, "magnetic_order": "none"}, "notes_on_the_results": {"notes": ["VASP then ran HSE06 on three of the defect's structures and on the perfect cell, with the atoms held. Those are the states that were stable in r²SCAN or might become so, and the hybrid hasn't tested any other charge. The valence-band top is the perfect cell's highest level, moved by r²SCAN's step from its k-point to the true top, and the gap of 0.9 eV is HSE06's by our DFT code. These values leave out spin–orbit coupling, which narrows the ground state's gap by 0.26 eV.", "As the Fermi level rises through the gap, the defect's charge goes from +1 to 0. (+1/0) is shallow: no deeper state of its electron was found, and a hydrogen-like model with a calculated band mass of 0.11 free-electron masses binds it by roughly 0.015 eV. No negative state was found to be stable in the gap (though the crossing (+1/−1) lies only 0.20 eV inside the conduction band).", "Counting from the valence-band top, the study from r²SCAN+rVV10's energies, in the same gap, has (+1/0) shallow, about 0.015 eV from the conduction-band bottom by a hydrogen-like model.", "At a charge of +1, it has 1 Se at 1.48 Å, and one Cd atom has moved 0.9 Å away from it.", "In HSE06 some of the charge is in a band at a charge of 0, so that state is left out.", "These further numbers aren't settled. A state at a charge of 0 isn't counted, since some of the charge is in a band. If it is counted, then by HSE06's own states, at +1, 0 and −1, (+1/0) lies 0.95 eV inside the conduction band. The energy of so spread an electron depends on the cell. At its one k-point, the perfect crystal's lowest empty level lies 1.16 eV above the conduction-band bottom, and the electron gains up to 0.08 eV by exchange with itself.", "The remaining notes are on the crystal's structure and ground state.", "Another structure of this formula, one from the Materials Project in space group Pmm2, lies 6 meV per atom below the crystal.", "In r²SCAN+rVV10, a gap as narrow as this crystal's is often half the real one, or less."]}, "run_times": {"this_property": ["Our DFT code, r²SCAN single point, 2 runs (8 atoms): 10 s (49 k-points) and 12 s (196 k-points) on 4 vCPUs (AMD EPYC).", "Our DFT code, r²SCAN single point with band energies, 3 runs (8 atoms): from 11 s (100 k-points, bands at 4 k-points) to 22 s (98 k-points, bands at 59 k-points) on 4 vCPUs (AMD EPYC), summing to 45 s.", "Our DFT code, HSE06 single point (8 atoms, 100 k-points): 40 min on 16 vCPUs (AMD EPYC).", "Our DFT code, r²SCAN DFPT permittivity and Born charges with their ground state (8 atoms, 49 k-points): 7.3 min on 4 vCPUs (AMD EPYC).", "Our DFT code, r²SCAN DFPT Γ-point phonons with their ground state (8 atoms, 49 k-points): 9.7 min on 16 vCPUs (AMD EPYC).", "pydefect, finite-size charge corrections, 14 runs: 2 to 4 s each on 4 vCPUs, summing to 38 s.", "Its runs, timed or not, include those on the perfect crystal, and the semilocal search for the defect's structures."]}}